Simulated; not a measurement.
{"fragment": "Si3H8", "formula": "Si3H8", "covered_by": "Cl*, 14 in the cell, or 9.1 a nm²", "face": "NbSi₂(10-12)", "about": "Part of a network of reactions for the thermal atomic layer deposition of NbSi2 on itself. The slab was cut from the crystal at rev-vdW-DF2's lattice (a = 4.810, c = 6.607 Å), and is 7.6 Å thick, with its lowest 52% of atoms held and Si outermost. In rev-vdW-DF2 it had the lowest surface energy, by only 1 to 3%, of 24 endings of 6 low-index faces that aren't polar, each in its smallest cell, at chemical potentials midway between those of the film's equilibria with its two neighbouring solids. In rev-vdW-DF2's tests of this slab with Cl, CO and an adatom, a finer k-mesh than the energies' moved an energy of adsorption by up to 0.006 eV (0.5%), a wider cell (where the site was the same) by 0.01 eV (1.0%), and more held layers by 0.03 eV (2.5%), where the percentages are of those energies' mean size.", "method": "Plane-wave PAW DFT in our DFT code. rev-vdW-DF2 made the structures and vibrations, from starts that learned potentials proposed, and r²SCAN+rVV10, optB88-vdW and RPBE are single points on those structures. optB88-vdW is close kin to rev-vdW-DF2, so their agreement shows little. RPBE has no dispersion, so it binds large fragments too weakly, to the slab and to each other. A star marks what is adsorbed. Energies are electronic, with no zero-point energy unless they say so. PET-MAD ran with D3 dispersion. The slab is Nb27Si60, with its lowest 45 atoms held, in a cell of 1.53 nm² by 27.5 Å, with a dipole correction. Its k-mesh is 2×2 shifted for structures and 3×3 shifted for energies, which are extrapolated from a Gaussian smearing of 0.2 eV. Each energy had a search for lower electronic states. rev-vdW-DF2's also tested for a magnet, and the other methods have spin only where it found one. In a bond or a structure the slab's atoms are marked (s) and the layer's (l), and z is from the slab's highest atom under the layer alone. Atoms count as bonded within 1.22 times the sum of their covalent radii plus 0.1 Å, and hollows of different stacking aren't told apart. Wavenumbers are with the slab held still, so by the reduced mass the stretch of a bond to one of its atoms is too low, by up to about half where that atom is much the lighter. The layer is held still too, so the stretch of a heavy atom's bond to one of its light atoms can be several times too low. The layer's copies are spectators, and whatever the equation names is added to them. Every structure has that same count, which stay whole on the slab but are arranged anew, and its energy is taken against the layer alone, as its own search arranged it, which needn't be the lowest way. What is added can squeeze the spectators into the rest of a small cell, which can cost more than on a wide face at this coverage. Only a metal atom that is added, bare or in a complex, may bond to spectators, and not if one of its ligands is their like. Any other bond to one counts as another species, and so as another step. Whether such a layer would form, or last at a process's temperature, isn't tested here.", "the_layer_alone_in_rev-vdW-DF2": {"copies_by_their_bonds": {"Cl to 1 Nb and 1 Si": 9, "Cl to 1 Si": 4, "Cl to 2 Nb": 1}, "it_rebuilds_the_face": "It moves atoms of the slab by up to about 1.6 Å."}, "known_errors": ["Against 9 binding energies of H, O and small molecules on Ru, Rh and Ir, derived from measurements, the mean absolute error was 0.33 eV (29% of the mean size) in rev-vdW-DF2, 0.49 (43%) in r²SCAN+rVV10, 0.33 (29%) in optB88-vdW and 0.29 (25%) in RPBE. In rev-vdW-DF2, all of them were too strong. RPBE's error is mostly that of NH₃ and two alkanes, which it binds too weakly or not at all. In rev-vdW-DF2, 7 differences between them of over 0.2 eV (0.61 on average) were 25% off, and 100% had the right sign. So rev-vdW-DF2 missed our pass mark (0.2 eV and 25%, with differences under 50% off and 85% right in sign). Trends between faces are barely tested. No measured case had a halogen, a precursor or a large ligand, or was on Mo or a compound.", "That check is of clean faces. Among spectators only two values were checked, water's binding among O on Ru and CO's barrier to burning among O on Rh (with 0.44 of a layer, against the measured 0.5), and the mean absolute error was 0.18 eV (20% of the mean size) in rev-vdW-DF2, 0.33 (37%) in r²SCAN+rVV10, 0.18 (21%) in optB88-vdW and 0.27 (30%) in RPBE. These are too few for a pass.", "A lower arrangement may exist. A fragment that is no step's reactant has seldom had such a start.", "Of 161 random states and tops on covered faces, a search twice as long from another seed found one lower by over 0.1 eV for 29 (18%), by 1.12 eV at most, and only a higher one for 25. It found one for 1 of the 2 that had none.", "In 14 random cases with no spin in the narrower cells, VASP's r²SCAN+rVV10 gave the saddles' heights over their two ends within 0.008 eV of this program's on average (1.0% of their mean size), and 0.04 eV at worst."], "search": "The learned potential PET-MAD relaxed 112 starts, and then 96 changes to the lowest. The starts brought the free molecule down onto the layer or into a hole in it, or took its poses from the clean face, so a lower form may lie behind a barrier. Some were set aside, as it broke up (10 starts); a spectator rose out of contact with the slab (9 starts); it bonded to a spectator (7 starts); one of the slab's atoms left its site (5 starts). Another learned potential relaxed the lowest again. DFT relaxed 6 of the proposed structures.", "reaction": "Si3H8(g) → Si3H8*", "its_energy_eV": {"covered": {"rev-vdW-DF2": -0.5, "r²SCAN+rVV10": -0.48, "optB88-vdW": -0.68, "RPBE": 0.35, "range": "1.03 eV, 205% of their mean size (0.20 eV without RPBE)", "signs": "differ, but only by RPBE's"}, "clean": {"rev-vdW-DF2": -1.53, "r²SCAN+rVV10": -1.59, "optB88-vdW": -1.12, "RPBE": -0.16}}, "rise_from_the_clean_face_eV": {"rev-vdW-DF2": 1.02, "r²SCAN+rVV10": 1.11, "optB88-vdW": 0.44, "RPBE": 0.5, "range": "0.67 eV, 87% of their mean size (0.67 eV without RPBE)", "signs": "agree"}, "entrance": {"about": "A rough estimate of what it costs to get through the layer. PET-MAD pressed the molecule through the layer onto the slab and lifted it off in several ways, and DFT relaxed only the highest point of the lowest one or two, with the height of its centre held and springs that keep its bonds from stretching far, which can raise it. A point whose layer then moved by over 0.8 Å is passed over, so the easiest way in may be lower. It lay 2.1 Å from the slab. That is no saddle, it includes any rearranging of the layer, and the factor has no entropy. The layer moved by up to 0.4 Å in that relaxation, so a point further in may lie higher.", "above_the_free_molecule_eV": {"r²SCAN+rVV10": 1.51, "optB88-vdW": 1.01, "RPBE": 2.31, "signs": "agree"}, "°C": [200, 300, 400], "log10_Boltzmann_factor": {"rev-vdW-DF2": [-13.3, -11.0, -9.4], "r²SCAN+rVV10": [-16.1, -13.3, -11.3], "optB88-vdW": [-10.8, -8.9, -7.6], "RPBE": [-24.6, -20.3, -17.3], "range": [13.8, 11.4, 9.7], "range_without_RPBE": [5.3, 4.4, 3.7]}}, "in_rev-vdW-DF2": {"bonded": "it lies clear of the slab", "bonded_on_the_clean_face": "Si to 2 Nb and 1 Si (×2); H to 1 Nb (×4); Si to 1 Si", "bonds_to_the_slab_Å": "none, and the nearest contact is 3.44 Å", "own_bonds_Å": {"Si1–H2": 1.5, "Si1–H3": 1.49, "Si1–H4": 1.5, "Si1–Si5": 2.35, "Si5–H6": 1.5, "Si5–H7": 1.5, "Si5–Si8": 2.35, "Si8–H9": 1.49, "Si8–H10": 1.49, "Si8–H11": 1.49}, "bader_charge_e": 0.02, "bader_charges_e": {"Si1": 1.91, "Si5": 1.28, "Si8": 1.97}, "work_function_eV": {"the_layer_alone": 5.21, "with_it": 5.21}, "wavenumbers_cm-1": "32 38 53 56 67 100 108 127 192 330 370 423 428 450 544 571 682 688 843 857 901 913 916 919 924 2124 2136 2141 2145 2146 2153 2157 2170", "to_the_nearest_spectators_Å": ["H2–Cl(l) 3.15", "H7–Cl(l) 3.27", "H9–Cl(l) 3.28"], "structure_Å": "Si1 0.00 0.00 3.33; H2 -0.29 -0.45 1.93; H3 -0.54 -1.03 4.27; H4 1.49 0.05 3.49; Si5 -0.96 2.11 3.75; H6 -0.24 2.71 4.92; H7 -0.73 3.00 2.58; Si8 -3.24 1.96 4.29; H9 -3.95 0.96 3.43; H10 -3.37 1.52 5.71; H11 -3.91 3.29 4.13; Cl(l) -0.69 -3.23 0.50; Cl(l) -2.83 5.27 1.51; Cl(l) -6.11 0.62 0.98"}, "notes": ["Si3H8* is bound differently on the clean face (Si to 2 Nb and 1 Si (×2); H to 1 Nb (×4); Si to 1 Si), so the two faces' values are of unlike states."], "doubts": ["Some of these results are doubtful; see the notes after them."], "notes_on_the_results": {"doubts": ["Si3H8*, with the layer, moves an atom of the slab by about 1.56 Å, so it doesn't simply lie on the face as that was cut.", "In rev-vdW-DF2 2 of 6 starts of Si3H8* didn't stay as they were. The lowest of those became SiH3SiH2SiH2* + H*, 0.93 eV above the given state, which may be short-lived.", "On PET-MAD 25 of 112 starts of Si3H8* broke up, so it may split where it reaches the slab, as most of those starts put it in a ready hole in the layer. Its state is only the lowest that stayed whole.", "In rev-vdW-DF2 2 of 5 starts of Si3H8* on the clean face didn't stay as they were. The lowest of those became SiH3SiH2* + SiH2* + H*, 0.49 eV below the given state, which may be short-lived.", "On PET-MAD 33 of 112 starts of Si3H8* on the clean face broke up, so it may split as it lands. Its state is only the lowest that stayed whole."]}, "run_times": ["a search for a fragment's layers with the learned potential PET-MAD (107 atoms): 3,596 s on 16 vCPUs (AMD EPYC).", "anneals by molecular dynamics, and relaxations with a learned potential, and not DFT (101 atoms): 86 s on one shared H100.", "relaxations with a learned potential, and not DFT, 2 runs (101 to 112 atoms): 1 s each on one shared H100.", "rev-vdW-DF2 relaxation of a slab in our DFT code, 10 runs (101 to 112 atoms): 80 to 375 s each on 16 vCPUs (AMD EPYC, Intel Xeon).", "rev-vdW-DF2 single point on a slab in our DFT code, with a search for lower electronic states, 5 runs (101 to 112 atoms): 29 to 909 s each on 16 vCPUs (AMD EPYC, Intel Xeon).", "a search for a fragment's poses with the learned potential PET-MAD (98 atoms): 1,390 s on 16 vCPUs (AMD EPYC).", "a search for a fragment's poses among spectators with the learned potential PET-MAD (112 atoms): 2,535 s on 16 vCPUs (Intel Xeon).", "r²SCAN+rVV10 single point on a slab in our DFT code, with a search for lower electronic states, 3 runs (101 to 112 atoms): 144 to 383 s each on 16 vCPUs (AMD EPYC, Intel Xeon).", "optB88-vdW single point on a slab in our DFT code, with a search for lower electronic states, 3 runs (101 to 112 atoms): 47 to 201 s each on 16 vCPUs (AMD EPYC, Intel Xeon).", "RPBE single point on a slab in our DFT code, with a search for lower electronic states, 3 runs (101 to 112 atoms): 46 to 118 s each on 16 vCPUs (AMD EPYC, Intel Xeon).", "rev-vdW-DF2 force constants of an adsorbate by finite differences in our DFT code, 2 runs (112 atoms): 416 to 747 s each on 16 vCPUs (AMD EPYC, Intel Xeon).", "rev-vdW-DF2 relaxation with a molecule's height held in our DFT code, with the learned potential PET-MAD choosing the steps, 2 runs (112 atoms): 149 to 284 s each on 16 vCPUs (AMD EPYC, Intel Xeon)."]}